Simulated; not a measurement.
{"formula": "In2O3", "space_group": "Ia-3", "property": "the elastic constants, and the bulk, shear and Young's moduli", "method": {"name": "small strains, starting from the crystal as relaxed in SCAN", "program": "VASP 6.6.1", "run_in": "SCAN", "as_run": ["VASP strained the relaxed crystal, in SCAN."], "in_general": "The cell is strained slightly along each independent direction, its atoms are relaxed, and the elastic constants are read from the stresses, in the ground state's own method and magnetic order. The moduli are Hill's means for a dense polycrystal at 0 K. They say how a perfect crystal gives at first, and nothing of when it yields or breaks. Our DFT code, VASP or ABINIT gives the forces and stresses, and our own scripts fit the constants to them. Outside our DFT code they also relax the atoms, and they correct VASP's stress for its cutoff."}, "notes": ["VASP strained the relaxed crystal, in SCAN."], "structure": {"cell": {"a": 10.14}, "sites": [["In", "8a", 0, 0, 0], ["In", "24d", 0.2835, 0, 0.25], ["O", "48e", 0.0956, 0.1403, 0.6319]], "relaxed_in": "SCAN", "starting_structure": "a measured one from the Crystallography Open Database"}, "values": {"bulk_modulus_in_GPa": 172, "shear_modulus_in_GPa": 69, "Young's_modulus_in_GPa": 181}, "notes_on_the_results": {"notes": ["Elastic constants in GPa (atoms relaxed under strains of about 1%): C₁₁ = 259, C₁₂ = 128, C₄₄ = 70.7.", "A polycrystal, by Hill's mean: bulk modulus 172 GPa, shear modulus 68.6 GPa, Young's modulus 181 GPa, Poisson's ratio 0.32."]}, "run_times": {"this_calculation": ["The learned potential PET-OMat, finite-difference Hessian to precondition DFT's relaxation, 3 runs (40 atoms): 12 to 17 s each on 4 vCPUs (AMD EPYC), summing to 44 s.", "VASP, SCAN relaxation in a fixed cell for the elastic constants, 3 runs (40 atoms, 32 k-points): from 22 min (3 steps) to 78 min (6 steps) on 16 vCPUs (Intel Xeon), summing to 2.8 h.", "Together these used 44 vCPU-hours."]}}